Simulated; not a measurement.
{"formula": "FePdCu", "space_group": "P2_1/m", "property": "Bader charges", "method": {"name": "r²SCAN, with Bader's analysis of the density", "program": "our DFT code", "known_error": "In our tests on over 100 crystals, our DFT code's and VASP's mean charges of an element differed by 0.01 e in the median, and by about 0.3 e at most, in perchlorates, where our DFT code's match a calculation with all the electrons."}, "notes": ["A Bader charge is not an oxidation state: in a salt it's usually smaller, and in an alloy it also counts how the atoms share the space.", "Our own script averages the atoms' charges, and gives any maximum of the density on a bond between two like atoms of a non-metal or metalloid to those atoms.", "Electrons between the atoms, as in an electride, count as an atom's unless the density has a maximum there.", "The remaining notes are on the crystal's structure and ground state.", "r²SCAN puts the magnetic metals Cr, Fe and Co too low in energy beside many of their compounds, so one that has been made can seem unstable, most of all where that element is among its competing phases.", "r²SCAN can give a metal moments that are too large, or that the real one lacks, and can choose the wrong order."], "structure": {"cell": {"a": 4.498, "b": 4.309, "c": 4.593, "beta": 118.96}, "sites": [["Fe", "2e", 0.0165, 0.25, 0.1762], ["Pd", "2e", 0.6879, 0.25, 0.5045], ["Cu", "2e", 0.3534, 0.25, 0.8513]], "relaxed_in": "r²SCAN", "starting_structure": "a calculated one from the Alexandria database"}, "values": {"mean_charges_e": {"Fe": 0.55, "Pd": -0.54, "Cu": -0.01}, "mean_basin_volumes_Å3": {"Fe": 11.1, "Pd": 16.1, "Cu": 11.8}}, "ground_state": {"method": "r²SCAN", "program": "our DFT code", "energy_above_hull_meV_per_atom": 77, "magnetic_order": "ferromagnetic"}, "run_times": {"this_property": ["Our DFT code, r²SCAN single point with Bader charges (6 atoms, 1,188 k-points, spin-polarised): 58 s on 16 vCPUs (Intel Xeon)."]}}